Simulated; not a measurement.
{"formula": "La3Rh4Ga2", "space_group": "C2/m", "property": "relaxed structure and formation energy", "method": {"name": "r²SCAN", "program": "dft", "known_error": "On alloys and other crystals with few anions or none in our tests, it missed measured formation enthalpies by 0.05 eV per atom and volumes by 1.5% on average. Its competing phases and elements may have used any of our builds. Put on one zero, their energies agreed within 0.13 meV per atom in nine of ten, but about one magnetic run in fifty ended in another state."}, "notes": ["A learned potential took the relaxation's first steps, and DFT finished it. No distortion of lower symmetry was looked for, except any that an order of spins or orbitals brings, so the crystal may be unstable against one.", "The hull is built from a list of measured and predicted phases of these elements, in the same method. Most of those were relaxed by a learned potential and then loosely by DFT, which in a few left the potential's cell as it was.", "In our tests the cohesive energies of 22 transition metals missed by 0.4 eV per atom on average, and a compound carries its elements' errors in proportion.", "The states at the Fermi level are averaged over about 0.1 eV.", "A label such as La1 counts that element's sites, in the structure's order.", "The formation energy is relative to double hcp La, fcc Rh and α-Ga.", "Our list of phases has no other structure of this formula, so none was compared."], "structure": {"cell": {"a": 10.425, "b": 4.234, "c": 8.68, "beta": 97.29}, "sites": [["La", "2a", 0, 0, 0], ["La", "4i", 0.3795, 0, 0.6206], ["Rh", "4i", 0.0948, 0, 0.6389], ["Rh", "4i", 0.2843, 0, 0.9098], ["Ga", "4i", 0.3183, 0, 0.2104]], "relaxed_in": "r²SCAN", "before_relaxation": {"source": "a calculated one from the Alexandria database", "space_group": "C2/m", "cell": {"a": 10.459, "b": 4.258, "c": 8.715, "beta": 96.89}, "sites": [["La", "2a", 0, 0, 0], ["La", "4i", 0.3782, 0, 0.6202], ["Rh", "4i", 0.0926, 0, 0.6384], ["Rh", "4i", 0.2857, 0, 0.9094], ["Ga", "4i", 0.3202, 0, 0.2115]]}}, "values": {"formation_energy_eV_per_atom": -0.829, "energy_above_hull_meV_per_atom": 41, "cohesive_energy_eV_per_atom": 5.19, "band_gap_eV": 0.0, "states_at_fermi_level_per_eV_per_atom": 0.56, "unenhanced_sommerfeld_coefficient_mJ_per_K2_per_mol_of_atoms": 1.32, "density_g_per_cm3": 8.46, "volume_Å3_per_atom": 21.11, "magnetic_order": "none", "dimensions_of_bonding": 3, "is_polar": false, "nearest_neighbours_Å": {"Rh–Ga": 2.54, "La–Rh": 2.81}, "neighbours": {"La1": "8 Rh (4 at 3.11, 2 at 3.16 and 2 at 3.40 Å), 6 Ga (4 at 3.51 and 2 at 3.58 Å) and 4 La at 3.98 Å", "La2": "6 Rh at 2.81 to 3.13 Å, 4 Ga (1 at 3.30, 2 at 3.41 and 1 at 3.54 Å) and 5 La (1 at 3.47, 2 at 3.84 and 2 at 3.98 Å)", "Rh1": "2 Ga at 2.59 Å (110° apart), 2 Rh at 2.87 and 2.92 Å and 6 La at 2.99 to 3.40 Å", "Rh2": "3 Ga (2 at 2.54 and 1 at 2.59 Å), 3 Rh (2 at 2.78 and 1 at 2.87 Å) and 4 La (1 at 2.81, 2 at 3.11 and 1 at 3.16 Å)", "Ga": "5 Rh (2 at 2.54 and 3 at 2.59 Å) and 7 La at 3.30 to 3.58 Å [distorted icosahedron]"}, "lowest_mixture_of_other_formulas": [{"formula": "La2Rh3Ga", "space_group": "R-3m", "share_of_atoms": 0.667, "formation_energy_eV_per_atom": -0.864, "structure_is_from": "Alexandria"}, {"formula": "LaRhGa", "space_group": "Pnma", "share_of_atoms": 0.333, "formation_energy_eV_per_atom": -0.883, "structure_is_by_analogy": true}], "energy_above_that_mixture_meV_per_atom": 41}, "notes_on_the_results": {"notes": ["The relaxed crystal is itself among the listed phases, one from Alexandria.", "No lower state came from starting with parallel or opposed spins."]}, "run_times": {"relaxation_and_ground_state": ["The learned potential PET-MAD, first guess at the structure, which DFT may not use (9 atoms): 14 s on 4 vCPUs (AMD EPYC).", "r²SCAN single point, 3 runs (9 atoms): from 14 s (200 k-points, light settings) to 15 s (60 k-points, spin-polarised) on 4 vCPUs (AMD EPYC), summing to 43 s.", "r²SCAN single point, 9 runs: from 9 s to 17 s (both of those: 9 atoms, 200 k-points, spin-polarised, light settings) on 16 vCPUs (AMD EPYC), summing to 1.9 min.", "r²SCAN relaxation (9 atoms, 225 k-points, 5 steps): 15 s on 16 vCPUs (AMD EPYC).", "r²SCAN single point with band energies (9 atoms, 240 k-points, bands at 347 k-points): 22 s on 16 vCPUs (AMD EPYC).", "Together these used 44 vCPU-minutes."]}}